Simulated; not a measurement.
{"formula": "NiFeSe4", "space_group": "C2/m", "property": "plasma frequency and Fermi velocity", "method": {"name": "r²SCAN+rVV10", "program": "The DFT code and BoltzTraP2 26.3.1", "known_error": "In our tests on 28 metals, its plasma frequencies missed the measured ones by 13% in the median and were mostly too high, most of all in the magnets Fe and FeSn, at 1.7 and 2.6 times the measured."}, "notes": ["BoltzTraP2 interpolated the bands from 5168 irreducible k-points. The sums over the Fermi surface are at 300 K, without spin–orbit coupling. The plasma frequency is Drude's, unscreened. All electrons are taken to have one mean free path λ, which isn't calculated. Correlations that make electrons heavier are left out.", "These are the figures of the magnetic order that is given, and can change much with that order.", "The remaining notes are on the crystal's structure and ground state.", "A non-collinear magnetic order, of which none was calculated, may be lower.", "Without a U, r²SCAN+rVV10 can turn an insulating sulfide or selenide with moments into a metal, as r²SCAN did GaV₄S₈ in our tests, though most such metals had no gap in HSE06 either.", "r²SCAN+rVV10 can give a metal moments that are too large, or that the real one lacks, and can choose the wrong order."], "caution": "The crystal's structure or ground state is in some doubt; see the notes after the results.", "structure": {"cell": {"a": 12.023, "b": 3.474, "c": 6.154, "beta": 119.69}, "sites": [["Ni", "2a", 0, 0, 0], ["Fe", "2d", 0, 0.5, 0.5], ["Se", "4i", 0.1219, 0, 0.787], ["Se", "4i", 0.38, 0, 0.7156]], "relaxed_in": "r²SCAN+rVV10", "starting_structure": "a calculated one from the Alexandria database"}, "values": {"plasma_frequency_eV": 2.34, "rms_fermi_velocity_1e5_m_per_s": 2.8, "resistivity_times_mean_free_path_1e-16_ohm_m2": 29.3, "lowest_plasma_frequency_eV": 1.38, "highest_plasma_frequency_eV": 2.74, "resistivity_times_mean_free_path_along_best_axis_1e-16_ohm_m2": 22.0, "resistivity_times_mean_free_path_along_worst_axis_1e-16_ohm_m2": 76.5}, "ground_state": {"method": "r²SCAN+rVV10", "program": "dft", "energy_above_hull_meV_per_atom": 55, "magnetic_order": "antiferromagnetic"}, "notes_on_the_results": {"notes": ["The plasma frequency is 2.74 eV along b, 2.64 along c and 1.38 normal to the bc plane, with a root mean square of 2.34. On their own k-mesh, these sums have 0.50 states per eV and atom at the Fermi level.", "The resistivity times λ is 22.0 × 10⁻¹⁶ Ω m² along b, 22.8 at 2° from c and 76.5 at 2° from the normal to the bc plane, with a harmonic mean of 29.3.", "The remaining notes are on the crystal's structure and ground state.", "Another structure of this formula, one from the Materials Project in space group P2_1/c, lies 48 meV per atom below the crystal."]}, "run_times": {"this_property": ["r²SCAN+rVV10 single point with band energies, 22 runs (12 atoms, 384 k-points, spin-polarised): from 26 s (bands at 104 k-points) to 2.1 min (bands at 335 k-points) on 16 vCPUs, summing to 22 min.", "BoltzTraP2, band interpolation and Boltzmann transport, 4 runs (12 atoms, 16 bands): from 5 s (267 irreducible k-points) to 24 s (1,836 irreducible k-points) on 4 vCPUs (AMD EPYC), summing to 43 s.", "BoltzTraP2, band interpolation and Boltzmann transport (12 atoms, 16 bands, 5,168 irreducible k-points): 63 s on 32 vCPUs (AMD EPYC).", "Together these used 6.6 vCPU-hours."]}}